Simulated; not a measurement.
{"formula": "LaNpN2Te", "space_group": "Cmcm", "property": "band gap", "method": {"name": "HSE06, without phonons or spin–orbit coupling", "program": "dft", "known_error": "We have no test on such magnets, and in our tests on four magnetic dioxides of actinides HSE06 missed the measured gap by 0.3 eV on average."}, "notes": ["The least direct gap is taken within one spin.", "HSE06's band edges were sought on its k-mesh, at points where the ground state's bands lie at or near their edges, and where its own levels pointed to a narrower gap. So a place that symmetry doesn't fix is usually taken from those bands, and is only rough.", "Spin–orbit coupling, which is left out, splits a partly filled f shell, and may change this gap markedly.", "Coordinates of k are in the reciprocal axes of the conventional cell.", "The remaining notes are on the crystal's structure and ground state.", "A partly filled 5f shell has several states in r²SCAN, and a calculation can end in one that is up to 0.1 eV per atom above the lowest, with another gap and another ranking of the magnetic orders.", "The ground state's moments on neptunium are the spins alone, without the orbital moments that spin–orbit coupling brings. The real moments on neptunium, and their order, may be quite different, or they may vanish.", "r²SCAN puts the filled 5f levels of neptunium too high and the empty ones too low, so the real gap may be much wider than r²SCAN's.", "r²SCAN can choose the wrong magnetic order, or give one to a crystal that really has none."], "caution": "The crystal's structure or ground state is in some doubt; see the notes after the results.", "structure": {"cell": {"a": 5.715, "b": 12.97, "c": 5.751}, "sites": [["La", "4c", 0, 0.1023, 0.25], ["Np", "4c", 0, 0.4274, 0.25], ["N", "8e", 0.2752, 0, 0], ["Te", "4c", 0, 0.7615, 0.25]], "relaxed_in": "r²SCAN", "starting_structure": "a calculated one from the Alexandria database"}, "values": {"band_gap_eV": 1.02, "gap_type": "indirect", "valence_top_at": "near k = (0.21, 0.01, 0.31)", "conduction_bottom_at": "near k = (0.32, 0.78, 0.48)", "least_direct_gap_eV": 1.16, "least_direct_gap_at": "near k = (0.29, 0.07, 0.39)", "band_gap_with_spin_orbit_eV": null}, "ground_state": {"method": "r²SCAN", "program": "dft", "energy_above_hull_meV_per_atom": 0, "band_gap_eV": 0.4, "band_gap_with_spin_orbit_eV": 0.32, "magnetic_order": "ferromagnetic", "kind_of_order_is_decided_in_this_method": false}, "notes_on_the_results": {"notes": ["Both edges belong to the majority spin.", "HSE06 with spin–orbit coupling isn't set up here for magnets. The change that the coupling makes in r²SCAN would leave a gap of 0.95 eV, but what it does to this partly filled shell there needn't hold in HSE06.", "The remaining notes are on the crystal's structure and ground state.", "The magnetic order is undecided, since an order that lay near or below parallel spins in rougher runs has no final run on this structure.", "A distortion to a lower symmetry strains the crystal by up to 0.4% and shifts atoms by up to 0.01 Å, which is averaged out in the structure that is given."]}, "run_times": {"this_property": ["HSE06 single point with band energies, with its SCF unconverged, 2 runs (10 atoms, 36 k-points, bands at 13 k-points, spin-polarised): 81 s to 1.9 min each on 16 vCPUs (Intel Xeon).", "PBEsol+U single point, 2 runs (10 atoms, 18 k-points, spin-polarised): 13 to 26 s each on 4 vCPUs (Intel Xeon).", "PBEsol+U search for the lowest filling of the orbitals (10 atoms, 18 k-points, spin-polarised, light settings): 25 s on 4 vCPUs (Intel Xeon).", "HSE06 single point with band energies (10 atoms, 36 k-points, bands at 13 k-points, spin-polarised): 9.3 min on 16 vCPUs (Intel Xeon).", "Together these used 3.4 vCPU-hours."]}}